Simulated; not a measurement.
{"formula": "Rb2NbS3", "space_group": "P-1", "property": "spin–orbit splittings at the band edges", "method": {"name": "r²SCAN with spin–orbit coupling", "program": "dft", "known_error": "In our tests on 11 semiconductors with no atom heavier than tellurium, r²SCAN's split-off energies were typically 5% under the measured ones (in Carrier and Wei, arXiv:cond-mat/0403409), while its gaps are usually too narrow, and its spin splittings have had only one test against measurement (Sakano et al., arXiv:1205.3005)."}, "notes": ["The bands, and so the gap, were made self-consistent with spin–orbit coupling, with no atom moved.", "The crystal has an inversion, which with time reversal keeps every level twofold, so no band's spins are split.", "Coordinates of k are in the reciprocal axes of the conventional cell.", "The remaining notes are on the crystal's structure and ground state.", "The gap in r²SCAN+rVV10 is typically 20 to 30% too narrow, by our tests."], "structure": {"cell": {"a": 7.019, "b": 7.513, "c": 8.509, "alpha": 74.02, "beta": 68.73, "gamma": 65.91}, "sites": [["Rb", "2i", 0.083, 0.1946, 0.1464], ["Rb", "2i", 0.3393, 0.5659, 0.3075], ["Nb", "2i", 0.3748, 0.053, 0.6714], ["S", "2i", 0.16, 0.3676, 0.7219], ["S", "2i", 0.2708, 0.944, 0.4881], ["S", "2i", 0.3921, 0.823, 0.9093]], "relaxed_in": "r²SCAN+rVV10", "starting_structure": "a calculated one from the Open Quantum Materials Database"}, "values": {"r²SCAN_gap_without_the_coupling_eV": 1.23, "r²SCAN_gap_with_the_coupling_eV": 1.23, "valence_top_at": "zone-boundary point k = (0.5, 0.5, 0)", "conduction_bottom_at": "Γ", "valence_spin_splitting_meV": 0, "valence_spin_splitting_coefficient_α_eV_Å": 0, "conduction_spin_splitting_meV": 0, "conduction_spin_splitting_coefficient_α_eV_Å": 0}, "ground_state": {"method": "r²SCAN+rVV10", "program": "dft", "energy_above_hull_meV_per_atom": 31, "magnetic_order": "none"}, "notes_on_the_results": {"notes": ["Without the coupling, neither edge is a threefold level that lies clear of the other bands, so no split-off energy is given."]}, "run_times": {"this_property": ["r²SCAN single point (12 atoms, 36 k-points): 19 s on 4 vCPUs (Intel Xeon).", "r²SCAN single point (12 atoms, 120 k-points): 12 s on 16 vCPUs (Intel Xeon).", "r²SCAN single point with band energies, 2 runs (12 atoms, 36 k-points): 7 s (bands at 131 k-points) and 10 s (bands at 90 k-points) on 16 vCPUs.", "r²SCAN single point with band energies (12 atoms, 36 k-points, bands at 15 k-points): 15 s on 4 vCPUs (Intel Xeon).", "r²SCAN+SOC single point with band energies (12 atoms, 36 k-points, with a search for the band edges over many further k-points): 15 s on 16 vCPUs (Intel Xeon).", "Together these used 14 vCPU-minutes."]}}